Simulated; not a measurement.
{"formula": "Mg5Ag4Al", "space_group": "P4/mmm", "property": "relaxed structure and formation energy", "method": {"name": "r²SCAN", "program": "dft", "known_error": "On alloys and other crystals with few anions or none in our tests, it missed measured formation enthalpies by 0.05 eV per atom and volumes by 1.5% on average. Its competing phases and elements may have used any of our builds. Put on one zero, their energies agreed within 0.13 meV per atom in nine of ten, but about one magnetic run in fifty ended in another state."}, "notes": ["A learned potential took the relaxation's first steps, and DFT finished it. No distortion of lower symmetry was looked for, except any that an order of spins or orbitals brings, so the crystal may be unstable against one.", "The hull is built from a list of measured and predicted phases of these elements, in the same method. Most of those were relaxed by a learned potential and then loosely by DFT, which in a few left the potential's cell as it was.", "In our tests the cohesive energies of 22 transition metals missed by 0.4 eV per atom on average, and a compound carries its elements' errors in proportion.", "The states at the Fermi level are averaged over about 0.1 eV.", "A label such as Mg1 counts that element's sites, in the structure's order.", "The formation energy is relative to hcp Mg, fcc Ag and fcc Al.", "Our list of phases has no other structure of this formula, so none was compared."], "structure": {"cell": {"a": 3.319, "c": 16.545}, "sites": [["Mg", "1a", 0, 0, 0], ["Mg", "2g", 0, 0, 0.1978], ["Mg", "2g", 0, 0, 0.3939], ["Ag", "2h", 0.5, 0.5, 0.0991], ["Ag", "2h", 0.5, 0.5, 0.298], ["Al", "1d", 0.5, 0.5, 0.5]], "relaxed_in": "r²SCAN", "before_relaxation": {"source": "a calculated one from the Alexandria database", "space_group": "P4/mmm", "cell": {"a": 3.416, "c": 15.985}, "sites": [["Mg", "1a", 0, 0, 0], ["Mg", "2g", 0, 0, 0.1995], ["Mg", "2g", 0, 0, 0.3969], ["Ag", "2h", 0.5, 0.5, 0.1003], ["Ag", "2h", 0.5, 0.5, 0.3015], ["Al", "1d", 0.5, 0.5, 0.5]]}}, "values": {"formation_energy_eV_per_atom": -0.155, "energy_above_hull_meV_per_atom": 33, "cohesive_energy_eV_per_atom": 2.52, "band_gap_eV": 0.0, "states_at_fermi_level_per_eV_per_atom": 0.32, "unenhanced_sommerfeld_coefficient_mJ_per_K2_per_mol_of_atoms": 0.75, "density_g_per_cm3": 5.29, "volume_Å3_per_atom": 18.22, "magnetic_order": "none", "dimensions_of_bonding": 3, "is_polar": false, "nearest_neighbours_Å": {"Mg–Ag": 2.83, "Mg–Al": 2.93}, "neighbours": {"Mg1": "8 Ag at 2.86 Å and 6 Mg (2 at 3.27 and 4 at 3.32 Å)", "Mg2": "8 Ag (4 at 2.86 and 4 at 2.87 Å) and 6 Mg (1 at 3.25, 1 at 3.27 and 4 at 3.32 Å)", "Mg3": "4 Ag at 2.83 Å, 4 Al at 2.93 Å and 5 Mg (1 at 3.25 and 4 at 3.32 Å)", "Ag1": "8 Mg at 2.86 Å and 6 Ag (1 at 3.28, 1 at 3.29 and 4 at 3.32 Å)", "Ag2": "8 Mg (4 at 2.83 and 4 at 2.87 Å), 5 Ag (1 at 3.29 and 4 at 3.32 Å) and 1 Al at 3.34 Å", "Al": "8 Mg at 2.93 Å, 4 Al at 3.32 Å and 2 Ag at 3.34 Å"}, "lowest_mixture_of_other_formulas": [{"formula": "Mg3Ag2Al", "space_group": "Fd-3m", "share_of_atoms": 0.6, "formation_energy_eV_per_atom": -0.174, "structure_is_by_analogy": true}, {"formula": "MgAg", "space_group": "Pm-3m", "share_of_atoms": 0.4, "formation_energy_eV_per_atom": -0.211, "structure_is_from": "the Materials Project"}], "energy_above_that_mixture_meV_per_atom": 33}, "notes_on_the_results": {"notes": ["The relaxed crystal is itself among the listed phases, one from Alexandria.", "No lower state came from starting with parallel spins."]}, "run_times": {"relaxation_and_ground_state": ["The learned potential PET-MAD, first guess at the structure, which DFT may not use (10 atoms): 12 s on 4 vCPUs (AMD EPYC).", "r²SCAN single point, 5 runs (10 atoms): from 10 s (256 k-points, light settings) to 21 s (256 k-points, spin-polarised, light settings) on 4 vCPUs (AMD EPYC), summing to 75 s.", "r²SCAN relaxation (10 atoms, 256 k-points, 6 steps): 10 s on 16 vCPUs (AMD EPYC).", "r²SCAN single point with band energies (10 atoms, 288 k-points, bands at 141 k-points): 10 s on 16 vCPUs (AMD EPYC).", "Together these used 11 vCPU-minutes."]}}